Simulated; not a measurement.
{"formula": "MgBeH4", "space_group": "I4_1/amd", "property": "orbital make-up of the electronic states", "method": {"name": "r²SCAN, with Löwdin's projections of the states", "program": "our DFT code", "known_error": "In our tests on 61 crystals, our DFT code and VASP agreed within 0.05 eV on a centre and 1 point on a share nine times in ten, but another choice of orbitals often changes a share by 10 to 60% of itself, and typically moves a centre by 0.1 eV, or by 0.3 for an early metal's d and 0.7 for a metal's p."}, "notes": ["Our DFT code projects the states on free atoms' orbitals, made orthogonal by Löwdin's method, and our own script averages over energy, so counts and shares are approximate.", "A shell's centre is the mean energy of the middle 80% of its filled states, over all its element's atoms, and its marks are the means around their 10% and 90% points. Its count includes its share of the bonds, so a formally empty shell has one too.", "Energies are from the valence-band top, and states are counted down to −12 eV. A shell may have gaps between its marks, so its centre is a mean and needn't be a level. Weight in a distant band can pull a mark far out, and the centre too.", "The shares of the highest filled and the lowest empty state are means over any states that are degenerate with them. Those within 0.3 eV can differ, since a flatter band nearby can outweigh that state.", "The remaining notes are on the crystal's structure and ground state.", "The gap in r²SCAN is typically 20 to 30% too narrow, by our tests."], "caution": "Some of these results are doubtful; see the notes after them.", "values": {"filled_shells": {"H 1s": {"electrons_per_atom": 1.3, "centre_eV": -2.57, "lower_mark_eV": -5.6, "upper_mark_eV": -0.7}}, "shares_within_0.3_eV_of_the_valence_band_top_percent": {"H 1s": 78, "the rest": 22}, "shares_within_0.3_eV_of_the_conduction_band_bottom_percent": {"H 1s": 4, "the rest": 96}, "shares_of_the_highest_filled_state_percent": {"H 1s": 79, "the rest": 21}, "shares_of_the_lowest_empty_state_percent": {"H 1s": 3, "the rest": 97}}, "structure": {"origin_choice": 2, "cell": {"a": 6.111, "c": 5.27}, "sites": [["Mg", "4a", 0, 0.75, 0.125], ["Be", "4b", 0, 0.25, 0.375], ["H", "16h", 0, 0.0688, 0.2033]], "relaxed_in": "r²SCAN", "starting_structure": "a calculated one from the Alexandria database"}, "ground_state": {"method": "r²SCAN", "program": "our DFT code", "energy_above_hull_meV_per_atom": 7, "magnetic_order": "none"}, "notes_on_the_results": {"notes": ["The rest of the states lies in shells that aren't named, such as most elements' outer s, or in no orbital, as between the atoms. At the conduction-band bottom it is so large that the named shells are a poor description. Most metals' empty p shells aren't projected on, so their neighbours' counts and shares take in part of that weight.", "The remaining notes are on the crystal's structure and ground state.", "The crystal lies 7 meV per atom above another structure of this formula, one from our own calculations in space group Pnma."]}, "run_times": {"this_property": ["Our DFT code, r²SCAN single point with density of states (12 atoms, 7×7×7 k-mesh, 14×14×14 k-mesh for the density of states): 4 s on 16 vCPUs (Intel Xeon)."]}}